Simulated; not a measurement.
{"formula": "Sr8PtBi5", "space_group": "I-4", "property": "orbital make-up of the electronic states", "method": {"name": "r²SCAN+rVV10, with Löwdin's projections of the states", "program": "our DFT code", "known_error": "In our tests on 61 crystals, our DFT code and VASP agreed within 0.05 eV on a centre and 1 point on a share nine times in ten, but another choice of orbitals often changes a share by 10 to 60% of itself, and typically moves a centre by 0.1 eV, or by 0.3 for an early metal's d and 0.7 for a metal's p."}, "notes": ["Our DFT code projects the states on free atoms' orbitals, made orthogonal by Löwdin's method, and our own script averages over energy, so counts and shares are approximate.", "A shell's centre is the mean energy of the middle 80% of its filled states, over all its element's atoms, and its marks are the means around their 10% and 90% points. Its count includes its share of the bonds, so a formally empty shell has one too.", "Energies are from the Fermi level, and states are counted down to −12 eV, or −17 for Bi 6s and Bi 6p. A shell may have gaps between its marks, so its centre is a mean and needn't be a level. Weight in a distant band can pull a mark far out, and the centre too.", "Densities of states are of both spins, and are converged to about 5%, except beside narrow peaks and in dips. Those at the Fermi level are averaged over about 0.1 eV, so beside a steep edge they take in its tail.", "The rest of the states lies in shells that aren't named, such as most elements' outer s, or in no orbital, as between the atoms. Most metals' empty p shells aren't projected on, so their neighbours' counts and shares take in part of that weight.", "The empty d shell of Sr is projected on for the shares, and not for the counts.", "The d shell of Sr is wide enough to take in part of the neighbours' states, so its weight at the Fermi level can be too high.", "These states are calculated without spin–orbit coupling, which would split Bi 6p and Pt 5d."], "caution": "The crystal's structure or ground state is in some doubt; see the notes after the results.", "structure": {"cell": {"a": 9.948, "c": 10.032}, "sites": [["Sr", "8g", 0.0649, 0.3089, 0.9533], ["Sr", "8g", 0.0769, 0.1756, 0.3052], ["Pt", "2a", 0, 0, 0], ["Bi", "2c", 0, 0.5, 0.25], ["Bi", "8g", 0.1267, 0.2479, 0.6295]], "relaxed_in": "r²SCAN+rVV10", "starting_structure": "a calculated one from the Alexandria database"}, "values": {"filled_shells": {"Pt 5d": {"electrons_per_atom": 9.6, "centre_eV": -1.84, "lower_mark_eV": -2.1, "upper_mark_eV": -1.4}, "Bi 6s": {"electrons_per_atom": 1.8, "centre_eV": -9.72, "lower_mark_eV": -9.9, "upper_mark_eV": -9.4}, "Bi 6p": {"electrons_per_atom": 4.8, "centre_eV": -1.09, "lower_mark_eV": -2.2, "upper_mark_eV": -0.2}}, "states_at_the_fermi_level_per_eV_per_atom": 0.59, "mean_states_per_eV_per_atom_in_ranges_from_the_fermi_level": {"−1.5 to 0 eV": 0.97, "−0.3 to 0 eV": 0.78, "0 to 0.3 eV": 0.24, "0 to 1.5 eV": 0.18}, "shares_at_the_fermi_level_percent": {"Bi 6p": 70, "Sr 4d": 24, "Pt 5d": 2, "the rest": 3}, "states_at_the_fermi_level_per_eV_per_atom_of_its_element": {"Sr 4d": 0.25, "Pt 5d": 0.13, "Bi 6s": 0.005, "Bi 6p": 1.16}}, "ground_state": {"method": "r²SCAN+rVV10", "program": "our DFT code", "energy_above_hull_meV_per_atom": 66, "magnetic_order": "none"}, "notes_on_the_results": {"notes": ["Within 1.5 eV of the Fermi level the density of states, per eV and atom and averaged over about 0.1 eV, is highest (1.36) at −0.90 eV. It stays above half of that from −2.48 to −0.03 eV, which reaches beyond those 1.5 eV. Unaveraged, it is under 0.002, as in a gap or a very light band, from about +0.29 to +1.09 eV.", "The remaining notes are on the crystal's structure and ground state.", "The ground state's Fermi level lies about 0.3 eV below a gap of about 0.8 eV, with 1 hole between them for every 14 atoms.", "Spin–orbit coupling takes the ground state's density of states at the Fermi level from 0.59 to 0.42 per eV per atom. So large a change may come from a sharp peak, and is then unreliable."]}, "run_times": {"this_property": ["Our DFT code, r²SCAN+rVV10 single point with density of states, 2 runs (14 atoms, 5×5×5 k-mesh, 10×10×10 k-mesh for the density of states): 2.1 to 3.0 min each on 16 vCPUs (Intel Xeon).", "Of these, the runs added for the analysis of the shells (methods run: r²SCAN+rVV10) used 48 vCPU-minutes.", "Of these, the runs added for the analysis of the Fermi level (methods run: r²SCAN+rVV10) used 34 vCPU-minutes.", "A calculation may also rest on runs that weren't added for it."]}}